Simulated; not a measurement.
{"material": "amorphous SnO₂", "defect": "N in place of O", "method": "These results are calculated by density functional theory, in the hybrid HSE06 unless a key names another functional. The film is modelled by 6 periodic cells, with no surface, which were chosen from 8 for a low energy and a wide gap. First the learned potential PET-MAD-S 1.6 quenched them from the melt at about 60 K/ps, with springs to keep hot anions from pairing. r²SCAN then aged each by keeping whichever of over 100 local disturbances lowered it, and r²SCAN+rVV10 relaxed it to zero stress. Plain r²SCAN then relaxed its atoms once more. Each site is a random O atom of a cell. The film only relaxes about the defect, and isn't melted or annealed with it, so an impurity that was there during growth may be bonded otherwise. Our plane-wave PAW DFT code relaxed each charge at fixed volume and spin, first in r²SCAN (500 eV) from distorted starts and from the neighbouring charges' structures, and then in HSE06 (450 eV) from the best of those, at the k-point (¼, ¼, ¼), with Γ too for the band edges. Spin–orbit coupling and zero-point motion are left out. Charged cells have Kumagai and Oba's correction, and vertical levels that of Gake et al., both in our own code, with the film's dielectric constants from perturbation theory in r²SCAN, at Γ in one to three of its cells.", "known_error": "In our tests, mostly on vacancies, H and main-group guests in oxides and nitrides, a site's thermodynamic level in HSE06 moved by 0.05 eV in VASP at the same structures (root mean square), by 0.2 in a cell four times as large, and by 0.2 with 60% more starts, which moved a mean of six sites by 0.1. Most hardly moved, and a few by 1 eV or more. Those starts moved HSE06's vertical levels by 0.4 eV, and formation energies in both HSE06 and r²SCAN by 0.2, apart from two sites in Si₃N₄. Where we compared them, HSE06's gaps of such cells lay from about 1.5 eV under measured ones (SiO₂ and AlN) to about 1 over (Nb₂O₅), so whether a level near an edge is in a real film's gap isn't settled.", "check_against_measurements": "In HSE06, eleven vertical levels in amorphous oxides were 0.9 eV from measured absorption, photoemission and detrapping energies (root mean square), which misses our bar of 0.6, though an absorption also has the attraction that these leave out. The error in a change was 1.2 eV, against 2.1 for predicting none. HSE06's thermodynamic levels in two silicate glasses failed against redox potentials in melts: under 80% of pairs were in order, and changes were worse than predicting none. A melt compensates each charge and these cells don't, and the errors follow the defect's charge, by about 1 eV for each unit.", "definitions": "A level is the Fermi level at which two relaxed charges are equal in energy, whatever barrier lies between them. A vertical level keeps the atoms of its first charge, and has no attraction between electron and hole. Each method's edges are its own highest filled and lowest empty levels of the same cell with nothing added. They can be tail states, and they and the film's own traps can lie on the miscoordinated atoms that a fast quench leaves. U is the level at which a charge gains an electron less that at which it loses one. It is given only at sites where every carrier is on or beside the defect, so its mean needn't be the difference of the mean levels. A carrier counts as spread if under about half of it lies in a sphere of 15 atoms' volume. So small a cell can't hold a shallow, hydrogen-like state. A state with no unpaired electron is spin-restricted. Each method has its own state of each charge, which is the lowest that it found, except that one with a spread carrier has to be 0.7 eV lower to count, and one with a carrier trapped elsewhere 0.5 eV. Charges that weren't tried can be lower, as the film itself can trap further carriers. A bond is any contact within 0.45 Å of the covalent radii's sum that no third atom bridges at over 80°. Formation energies have the Fermi level at the method's own valence edge, and exchange atoms with N₂ molecules and O₂ molecules. They leave out what the glass itself gained, where undoing the defect shows a gain. An atom's spin or share is that in its Voronoi cell.", "charges_tried": ["+1", "0", "−1"], "site": "3 of 6", "place_angstrom": [4.0, 9.92, 7.06], "bonds_of_the_O_that_was_there_in_r2scan": "Sn at 2.00, Sn at 2.02, Sn at 2.08 Å", "the_host_cells_atoms_by_number_of_bonds_in_r2scan": {"O": {"2": 6, "3": 63, "4": 1}, "Sn": {"5": 7, "6": 26, "7": 2}}, "structure_before_relaxing_made_from_the_r2scan_host": {"lattice_angstrom": [[11.055, -0.029, 0.294], [-0.033, 10.935, 0.009], [0.3, 0.011, 10.992]], "positions_angstrom": {"O1": [2.7, 7.37, 2.91], "O2": [2.78, 3.49, 9.49], "O3": [1.18, 5.95, 7.77], "O4": [7.9, 0.56, 2.01], "O5": [6.84, 5.52, 5.98], "O6": [4.8, 1.74, 8.73], "O7": [2.61, 1.46, 0.22], "O8": [8.23, 10.65, 9.56], "O9": [5.56, 3.01, 2.91], "O10": [2.59, 2.99, 2.46], "O11": [0.61, 1.98, 4.52], "O12": [7.83, 2.96, 0.97], "O13": [1.97, 9.09, 0.44], "O14": [7.21, 7.08, 8.13], "O15": [4.06, 9.74, 4.47], "O16": [9.7, 3.33, 2.94], "O17": [9.35, 5.8, 1.51], "O18": [0.13, 1.37, 2.03], "O19": [7.12, 10.46, 4.66], "O20": [9.08, 8.6, 1.82], "O21": [4.28, 8.81, 1.6], "O22": [10.06, 2.0, 10.49], "O23": [0.79, 4.03, 0.92], "O24": [5.97, 6.22, 0.98], "O25": [1.01, 0.75, 8.56], "O26": [7.3, 2.16, 9.53], "O27": [8.16, 2.06, 5.32], "O28": [6.03, 9.34, 8.86], "O29": [4.52, 7.63, 10.32], "O30": [3.42, 7.42, 5.32], "O31": [0.66, 7.01, 1.48], "O32": [7.35, 5.45, 2.99], "O33": [8.42, 9.14, 6.77], "O34": [9.36, 4.67, 5.61], "O35": [11.0, 7.51, 10.44], "O36": [6.04, 3.33, 7.26], "O37": [6.68, 8.38, 2.82], "O38": [2.47, 0.24, 2.85], "O39": [9.8, 6.7, 7.44], "O40": [1.32, 10.71, 5.54], "O41": [7.27, 4.78, 9.84], "O42": [4.96, 6.11, 3.9], "O43": [10.12, 9.22, 8.73], "O44": [9.99, 0.81, 7.36], "O45": [6.08, 8.06, 5.68], "O46": [10.35, 4.78, 9.79], "O47": [9.61, 10.64, 4.34], "O48": [6.77, 0.32, 7.13], "O49": [5.82, 0.34, 11.05], "O50": [1.97, 8.74, 7.93], "O51": [0.37, 9.19, 2.78], "O52": [0.8, 8.02, 5.4], "O53": [0.29, 5.29, 3.59], "O54": [10.34, 10.58, 0.36], "O55": [3.63, 10.47, 9.78], "O56": [4.91, 3.15, 0.35], "O57": [4.92, 1.18, 5.28], "O58": [8.94, 3.64, 7.96], "O59": [3.32, 3.18, 4.81], "O60": [4.87, 0.6, 2.34], "O61": [3.58, 5.29, 1.36], "O62": [2.79, 1.67, 7.18], "O63": [9.13, 7.14, 4.39], "O64": [0.76, 3.43, 7.0], "O65": [2.23, 6.09, 10.35], "O66": [4.82, 5.15, 9.44], "O67": [7.8, 7.72, 10.59], "O68": [3.83, 4.72, 6.84], "O69": [4.14, 7.02, 7.84], "Sn70": [6.36, 0.38, 9.14], "Sn71": [0.6, 0.09, 3.59], "Sn72": [5.4, 4.9, 2.38], "Sn73": [7.77, 3.66, 6.32], "Sn74": [5.52, 10.23, 5.81], "Sn75": [8.55, 0.24, 6.04], "Sn76": [9.24, 5.21, 3.61], "Sn77": [0.81, 7.29, 3.57], "Sn78": [3.79, 1.7, 3.6], "Sn79": [10.53, 4.81, 7.51], "Sn80": [4.91, 6.32, 6.04], "Sn81": [0.67, 3.3, 2.94], "Sn82": [11.03, 5.66, 0.33], "Sn83": [9.44, 1.77, 1.52], "Sn84": [8.13, 9.8, 3.11], "Sn85": [8.03, 7.24, 6.11], "Sn86": [2.89, 7.26, 0.87], "Sn87": [6.24, 6.55, 9.92], "Sn88": [2.47, 9.07, 5.92], "Sn89": [3.48, 10.6, 0.98], "Sn90": [10.24, 0.2, 9.46], "Sn91": [7.72, 7.06, 1.58], "Sn92": [4.29, 2.73, 6.44], "Sn93": [2.8, 3.56, 0.54], "Sn94": [4.01, 8.82, 8.76], "Sn95": [5.76, 3.44, 9.37], "Sn96": [8.09, 8.77, 8.82], "Sn97": [11.02, 8.85, 1.03], "Sn98": [0.84, 1.53, 6.55], "Sn99": [8.79, 3.51, 10.0], "Sn100": [0.28, 7.73, 8.12], "Sn101": [2.98, 5.4, 8.56], "Sn102": [2.83, 1.33, 9.2], "Sn103": [4.58, 8.09, 3.49], "Sn104": [6.19, 1.75, 1.34], "N105": [4.0, 9.92, 7.06]}}, "gap_in_hse06_ev": 2.38, "gap_in_r2scan_ev": 1.26, "levels": [{"charges": "+1/0", "above_valence_edge_in_hse06_ev": 1.18, "below_conduction_edge_in_hse06_ev": 1.2, "above_valence_edge_in_r2scan_ev": 0.15}, {"charges": "0/−1", "above_valence_edge_in_hse06_ev": 1.7, "below_conduction_edge_in_hse06_ev": 0.67, "above_valence_edge_in_r2scan_ev": 0.93}], "vertical_levels": [{"from_charge": "0", "to_charge": "−1", "above_valence_edge_in_hse06_ev": 2.72, "below_conduction_edge_in_hse06_ev": -0.35, "notes_on_hse06": ["Here it lies within the conduction band."]}, {"from_charge": "−1", "to_charge": "0", "above_valence_edge_in_hse06_ev": 0.72, "below_conduction_edge_in_hse06_ev": 1.66}], "u_by_charge_in_hse06_ev": {"0": 0.52}, "states_in_hse06": [{"charge": "+1", "unpaired_electrons": 0, "carriers": "on or beside the defect", "lowest_of_the_charges_tried_at_fermi_levels": "below 1.18 eV", "formation_energy_in_hse06_ev": 3.81, "formation_energy_in_r2scan_ev": 4.81, "correction_included_in_hse06_ev": 0.12, "bonds_of_the_added_N": "O at 1.53, Sn at 2.06, Sn at 2.07, Sn at 2.13 Å", "new_bonds_between_anions": ["O30–N105 at 1.53 Å"], "other_minima": [{"uncorrected_energy_over_this_in_hse06_ev": 0.26, "unpaired_electrons": 2}, {"uncorrected_energy_over_this_in_hse06_ev": 0.38, "unpaired_electrons": 0}], "unpaired_electrons_tried_in_either_method": [0, 2], "starts": {"HSE06": 3, "r²SCAN": 12}, "largest_force_ev_per_angstrom": 0.031, "relaxed_positions_of_atoms_that_moved_over_0.15_angstrom": {"O1": [2.83, 7.46, 2.97], "O15": [4.53, 9.9, 4.07], "O21": [4.33, 8.82, 1.45], "O30": [3.71, 8.09, 5.71], "O35": [10.94, 7.46, 10.61], "O40": [1.09, 10.71, 5.55], "O42": [4.88, 6.24, 4.01], "O45": [6.21, 7.99, 5.69], "O50": [1.8, 8.69, 8.08], "O52": [0.85, 7.73, 5.39], "O55": [3.6, 10.44, 9.57], "O60": [4.78, 0.74, 2.2], "Sn88": [1.98, 9.11, 6.15], "Sn100": [0.16, 7.61, 8.36], "Sn103": [4.77, 8.19, 3.31], "N105": [3.97, 9.29, 6.62]}}, {"charge": "0", "unpaired_electrons": 1, "carriers": "on or beside the defect", "lowest_of_the_charges_tried_at_fermi_levels": "above 1.18 eV and below 1.70 eV", "formation_energy_in_hse06_ev": 4.99, "formation_energy_in_r2scan_ev": 4.95, "bonds_of_the_added_N": "Sn at 2.04, Sn at 2.06, Sn at 2.09 Å", "atoms_with_most_spin": [{"atom": "N105", "spin": 0.88}], "other_minima": [{"uncorrected_energy_over_this_in_hse06_ev": 1.75, "unpaired_electrons": 1, "carriers": "some spread over the cell"}], "unpaired_electrons_tried_in_either_method": [1], "starts": {"HSE06": 2, "r²SCAN": 13}, "largest_force_ev_per_angstrom": 0.034}, {"charge": "−1", "unpaired_electrons": 0, "lowest_of_the_charges_tried_at_fermi_levels": "above 1.70 eV", "formation_energy_in_hse06_ev": 6.7, "formation_energy_in_r2scan_ev": 5.89, "correction_included_in_hse06_ev": 0.12, "bonds_of_the_added_N": "Sn at 1.98, Sn at 2.00, Sn at 2.04 Å", "unpaired_electrons_tried_in_either_method": [0], "starts": {"HSE06": 1, "r²SCAN": 7}, "largest_force_ev_per_angstrom": 0.036}]}